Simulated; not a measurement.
{"formula": "C7H4N2O2S2", "space_group": "P2_1/c", "property": "spin–orbit splittings at the band edges", "method": {"name": "r²SCAN with spin–orbit coupling", "program": "dft", "known_error": "In our tests on 11 semiconductors with no atom heavier than tellurium, r²SCAN's split-off energies were typically 5% under the measured ones (in Carrier and Wei, arXiv:cond-mat/0403409), while its gaps are usually too narrow, and its spin splittings have had only one test against measurement (Sakano et al., arXiv:1205.3005)."}, "notes": ["The bands, and so the gap, were made self-consistent with spin–orbit coupling, with no atom moved.", "The crystal has an inversion, which with time reversal keeps every level twofold, so no band's spins are split.", "Coordinates of k are in the reciprocal axes of the conventional cell.", "The remaining notes are on the crystal's structure and ground state.", "In a crystal of molecules, the gap in r²SCAN+rVV10 was typically 35 to 45% narrower than by G₀W₀ in our tests."], "caution": "The crystal's structure or ground state is in some doubt; see the notes after the results.", "structure": {"cell": {"a": 3.806, "b": 25.728, "c": 8.79, "beta": 113.51}, "sites": [["C", "4e", 0.129, 0.168, 0.3615], ["C", "4e", 0.1113, 0.1215, 0.4398], ["C", "4e", 0.1388, 0.583, 0.1497], ["C", "4e", 0.1849, 0.0764, 0.9184], ["C", "4e", 0.0993, 0.6788, 0.3038], ["C", "4e", 0.3665, 0.5925, 0.3162], ["C", "4e", 0.3504, 0.6401, 0.3923], ["H", "4e", 0.1578, 0.5466, 0.0921], ["H", "4e", 0.0813, 0.7159, 0.358], ["H", "4e", 0.2989, 0.1156, 0.5685], ["H", "4e", 0.3103, 0.0233, 0.1124], ["O", "4e", 0.4354, 0.2467, 0.3841], ["O", "4e", 0.3887, 0.6974, 0.8979], ["N", "4e", 0.4093, 0.2068, 0.4562], ["N", "4e", 0.3756, 0.0589, 0.0752], ["S", "4e", 0.1332, 0.5427, 0.7372], ["S", "4e", 0.3236, 0.1399, 0.901]], "relaxed_in": "r²SCAN+rVV10", "starting_structure": "a measured one from the Crystallography Open Database"}, "values": {"r²SCAN_gap_without_the_coupling_eV": 2.23, "r²SCAN_gap_with_the_coupling_eV": 2.23, "valence_top_at": "near k = (0.17, 0, −0.08)", "conduction_bottom_at": "zone-boundary point k = (0.5, 0, 0)", "valence_spin_splitting_meV": 0, "valence_spin_splitting_coefficient_α_eV_Å": 0, "conduction_spin_splitting_meV": 0, "conduction_spin_splitting_coefficient_α_eV_Å": 0}, "ground_state": {"method": "r²SCAN+rVV10", "program": "dft", "energy_above_hull_meV_per_atom": 376, "magnetic_order": "none"}, "notes_on_the_results": {"notes": ["Without the coupling, neither edge is a threefold level that lies clear of the other bands, so no split-off energy is given.", "The remaining notes are on the crystal's structure and ground state.", "The crystal's relaxation moved far from the starting structure."]}, "run_times": {"this_property": ["r²SCAN single point, 2 runs (68 atoms): 24 s (18 k-points) and 48 s (48 k-points) on 16 vCPUs (Intel Xeon).", "r²SCAN single point with band energies, 3 runs (68 atoms, 18 k-points): from 24 s (bands at 20 k-points) to 69 s (bands at 65 k-points) on 16 vCPUs (Intel Xeon), summing to 2.4 min.", "r²SCAN+SOC single point with band energies (68 atoms, 18 k-points, with a search for the band edges over many further k-points): 49 s on 16 vCPUs (Intel Xeon).", "Together these used 71 vCPU-minutes."]}}